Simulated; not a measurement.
{"formula": "Ag6S2F", "space_group": "C2/m", "property": "electric field gradients and quadrupole couplings", "method": {"name": "r²SCAN", "program": "dft", "known_error": "In our tests on 74 crystals, 83 quadrupole couplings of various elements lay typically 10% from the measured ones, and within 25% four times in five, though small ones can be far off."}, "notes": ["The gradients are for atoms at rest. Vzz is the tensor's principal value of largest size. A coupling is the size of eQVzz/h, for the isotope's tabulated quadrupole moment Q (Stone, IAEA, INDC(NDS)-0833, 2021). A site's number counts its element's sites in the structure's order."], "caution": "Some of these results are doubtful; see the notes after them.", "values": {"sites": {"Ag1": {"Vzz_1e21_V_per_m2": 2.54, "asymmetry": 0.85}, "Ag2": {"Vzz_1e21_V_per_m2": 5.2, "asymmetry": 0.48}, "Ag3": {"Vzz_1e21_V_per_m2": -3.7, "asymmetry": 0.98}, "S": {"Vzz_1e21_V_per_m2": 5.09, "asymmetry": 0.61, "Vzz_axis": "at 75° to its shortest bond (to Ag)", "isotope": "33S", "quadrupole_coupling_size_MHz": 8.54, "highest_NQR_line_MHz": 4.53}, "F": {"Vzz_1e21_V_per_m2": -4.3, "asymmetry": 0.02}}}, "structure": {"cell": {"a": 10.199, "b": 3.78, "c": 8.002, "beta": 94.37}, "sites": [["Ag", "4i", 0.0465, 0, 0.3154], ["Ag", "4i", 0.3531, 0, 0.0688], ["Ag", "4i", 0.3642, 0, 0.4303], ["S", "4i", 0.2733, 0, 0.749], ["F", "2a", 0, 0, 0]], "relaxed_in": "r²SCAN", "starting_structure": "a calculated one from the Alexandria database"}, "ground_state": {"method": "r²SCAN", "program": "dft", "energy_above_hull_meV_per_atom": 64, "magnetic_order": "none"}, "notes_on_the_results": {"notes": ["By Löwdin's projections, S's p orbital along the axis of Vzz holds 1.58 electrons, and the two across it 1.68 each on average. These counts move charge from anions to cations, so they compare only between sites with like neighbours, and to about 0.03 electron. In our tests an imbalance of under 0.2 electron followed the gradient poorly.", "At Ag1, Ag2, Ag3 and F, a coarser mesh of k-points may change the gradient by up to a quarter, or by 0.04 × 10²¹ V/m² where it is small.", "Where the asymmetry is near 1, Vzz's sign and axis say little."]}, "run_times": {"this_property": ["r²SCAN single point with electric field gradients, 2 runs (9 atoms): 22 s (1,280 k-points) and 32 s (2,688 k-points) on 16 vCPUs (AMD EPYC).", "r²SCAN single point (9 atoms, 588 k-points): 13 s on 16 vCPUs (AMD EPYC).", "Together these used 18 vCPU-minutes."]}}